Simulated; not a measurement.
{"formula": "Cs4La3BiS8", "space_group": "R-3m", "property": "orbital make-up of the electronic states", "method": {"name": "r²SCAN+rVV10, with Löwdin's projections of the states", "program": "our DFT code", "known_error": "In our tests on 61 crystals, our DFT code and VASP agreed within 0.05 eV on a centre and 1 point on a share nine times in ten, but another choice of orbitals often changes a share by 10 to 60% of itself, and typically moves a centre by 0.1 eV, or by 0.3 for an early metal's d and 0.7 for a metal's p."}, "notes": ["Our DFT code projects the states on free atoms' orbitals, made orthogonal by Löwdin's method, and our own script averages over energy, so counts and shares are approximate.", "A shell's centre is the mean energy of the middle 80% of its filled states, over all its element's atoms, and its marks are the means around their 10% and 90% points. Its count includes its share of the bonds, so a formally empty shell has one too.", "Energies are from the valence-band top, and states are counted down to −12 eV, or −17 for Cs 5p, La 5d, Bi 6s, Bi 6p and S 3p. A shell may have gaps between its marks, so its centre is a mean and needn't be a level. Weight in a distant band can pull a mark far out, and the centre too.", "The shares of the highest filled and the lowest empty state are means over any states that are degenerate with them. Those within 0.3 eV can differ, since a flatter band nearby can outweigh that state.", "The rest of the states lies in shells that aren't named, such as most elements' outer s, or in no orbital, as between the atoms. Most metals' empty p shells aren't projected on, so their neighbours' counts and shares take in part of that weight.", "The empty d shell of Cs isn't projected on, so the other atoms' shares take in part of that weight.", "The d shell of La is wide enough to take in part of the neighbours' states, so its weight in the filled states can be too high.", "The f shell of La is empty in the free atom, so its count is mixed in from other states, and its weight in the filled states depends much on the projection.", "These states are calculated without spin–orbit coupling, which would split Bi 6p and Cs 5p.", "The remaining notes are on the crystal's structure and ground state.", "Without spin–orbit coupling, the gap in r²SCAN+rVV10 of a compound of Pb, Bi or Po can be far wider than the real one, as it is in PbTe and Bi₂Te₃.", "With spin–orbit coupling a gap in r²SCAN+rVV10 is usually too narrow, so it needn't be nearer the real one than the gap without."], "values": {"filled_shells": {"Cs 5p": {"electrons_per_atom": 6.0, "centre_eV": -7.8, "lower_mark_eV": -8.3, "upper_mark_eV": -7.5}, "La 5d": {"electrons_per_atom": 1.7, "centre_eV": null, "lower_mark_eV": null, "upper_mark_eV": -0.8}, "La 4f": {"electrons_per_atom": 0.2, "centre_eV": -0.7, "lower_mark_eV": -4.0, "upper_mark_eV": -0.3}, "Bi 6s": {"electrons_per_atom": 2.0, "centre_eV": -9.38, "lower_mark_eV": -12.1, "upper_mark_eV": -2.7}, "Bi 6p": {"electrons_per_atom": 2.1, "centre_eV": null, "lower_mark_eV": null, "upper_mark_eV": -2.2}, "S 3p": {"electrons_per_atom": 4.9, "centre_eV": -1.14, "lower_mark_eV": -2.6, "upper_mark_eV": -0.4}}, "shares_within_0.3_eV_of_the_valence_band_top_percent": {"S 3p": 78, "Bi 6s": 10, "La 5d": 7, "La 4f": 2, "the rest": 3}, "shares_within_0.3_eV_of_the_conduction_band_bottom_percent": {"La 5d": 58, "S 3p": 5, "La 4f": 2, "Bi 6p": 1, "the rest": 34}, "shares_of_the_highest_filled_state_percent": {"S 3p": 77, "Bi 6s": 12, "La 5d": 6, "La 4f": 2, "the rest": 3}, "shares_of_the_lowest_empty_state_percent": {"La 5d": 61, "S 3p": 4, "the rest": 35}}, "structure": {"cell": {"a": 8.545, "c": 24.095}, "sites": [["Cs", "3a", 0, 0, 0], ["Cs", "9e", 0.5, 0, 0], ["La", "9d", 0.5, 0, 0.5], ["Bi", "3b", 0, 0, 0.5], ["S", "6c", 0, 0, 0.23], ["S", "18h", 0.1647, 0.8353, 0.5633]], "relaxed_in": "r²SCAN+rVV10", "starting_structure": "a calculated one from the Alexandria database"}, "ground_state": {"method": "r²SCAN+rVV10", "program": "our DFT code", "energy_above_hull_meV_per_atom": 2, "magnetic_order": "none"}, "notes_on_the_results": {"notes": ["Part of La 5d lies far down, among the s bands, which pull its lower mark down to −11.0 eV, and can pull its centre too, which comes out at −2.65 eV, so neither is given as a value.", "Part of Bi 6p lies far down, among the s bands, which pull its lower mark down to −10.5 eV, and can pull its centre too, which comes out at −3.36 eV, so neither is given as a value.", "The highest energy at which Cs 5p holds most of the states is −7.45 eV, and the next band begins 4.50 eV above that."]}, "run_times": {"this_property": ["Our DFT code, r²SCAN+rVV10 single point with density of states (16 atoms, 4×4×4 k-mesh, 8×8×8 k-mesh for the density of states): 48 s on 16 vCPUs (Intel Xeon)."]}}